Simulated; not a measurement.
{"formula": "CuInSe2", "space_group": "I-42m", "property": "lattice thermal conductivity", "of": {"temperature_K": 600}, "method": {"name": "the phonons' Boltzmann equation with three-phonon, four-phonon and isotope scattering, and wave-like tunnelling between branches, on forces from r²SCAN+rVV10", "program": "The DFT code, phono3py 4.13 and FourPhonon 1.3, with our own scripts for the force constants", "known_error": "In our tests near 300 K, some in PBEsol, crystals that were too anharmonic for this method or had imaginary modes came out at 0.3 to 4 times the measured value."}, "notes": ["The crystal is taken as perfectly ordered, and any mixing of its elements on one kind of site, as in a solid solution, would usually lower the conductivity, and greatly if their masses differ widely.", "Wavevectors q are in the reciprocal axes of the conventional cell.", "The remaining notes are on the crystal's structure and ground state.", "r²SCAN+rVV10 puts Cu's and Ag's filled d levels too high, so such a compound's gap is typically 0.6 to 1.1 eV too narrow, and can close."], "caution": "Some of these results are doubtful; see the notes after them.", "structure": {"cell": {"a": 5.754, "c": 12.373}, "sites": [["Cu", "4e", 0, 0, 0.1001], ["In", "4d", 0, 0.5, 0.25], ["Se", "8i", 0.2231, 0.2231, 0.3831]], "relaxed_in": "r²SCAN+rVV10", "starting_structure": "a calculated one from the Open Quantum Materials Database"}, "values": {"conductivity_W_per_m_K": null}, "ground_state": {"method": "r²SCAN+rVV10", "program": "dft", "energy_above_hull_meV_per_atom": 92, "magnetic_order": "none"}, "notes_on_the_results": {"notes": ["The conductivity isn't settled, since in displacements as large as thermal motion's at 600 K the cubic forces are 31.3% of the harmonic ones, and we trust force constants of the lattice at rest only up to 30%. The fitted force constants give no imaginary phonon.", "Its phonons' widths are on average 9.5% of their frequencies, where we trust this perturbation theory only up to 8%. Without four-phonon scattering, whose calculated rates are unsure once they are so high, the mean width would be 2.3%. The solution itself came to 0.99 W/(m K), as a mean over directions. That and the figures below may be far off, and count as no values. In our tests, crystals that were too anharmonic mostly came out at 0.4 to 0.9 times their measured conductivities, but CuI at 4 times. The force constants were fitted to the forces in 140 randomly displaced supercells, with Born charges found by perturbation theory with r²SCAN.", "By direction, the solution came to 1.29 W/(m K) in the plane of a and b, and 0.39 along c.", "The heat capacity is 1.60 MJ/(m³ K). In displacements as large as classical thermal motion's, the cubic forces are 31% of the harmonic ones. The strongest bonds set that figure, which says little of a loosely held atom. Over all the modes, most of which carry little heat, the phonons' widths are on average 9.5% of their frequencies, and would be 2.3% without four-phonon scattering. Four-phonon collisions make 33% of the scattering of those that carry the heat.", "Half of the heat is carried by phonons below 29 cm⁻¹, and nine tenths below 60, in a spectrum that reaches 308 and whose widest gap runs from 233 to 305. Half is carried by free paths of over 9.2 nm, in modes that hold 1.8% of the heat capacity. Half is carried by phonons that are faster than 1.6 km/s, and half by those that live longer than 5.6 ps. These medians follow whichever modes still carry the heat, so more scattering can raise them. Those figures are of the mean over directions. In the worst one, half of the heat is carried by modes that hold 0.15% of the heat capacity, and the carriers' velocities have a median component that way of 1.1 km/s, and their lifetimes a median of 12 ps. In the best, those are 1.4%, 1.2 km/s and 5.0 ps.", "By frequency, 26% of the heat is carried below 20 cm⁻¹, and from there, in steps of 10 cm⁻¹, the shares are 26, 16, 12, 11, 3, 1 and 1%, with 4% above 90. By branch, counted from the lowest at each wavevector, the first 6 carry 25, 26, 21, 4, 5 and 6%, and the other 18 together 13%.", "These are the 8 modes with the largest shares of the heat on this mesh of 1,210 wavevectors, each with its number of equivalent wavevectors, its frequency, speed and lifetime, and their joint share: branch 3 at q = (1/11, 0, 0), ×4, 15 cm⁻¹, 2.7 km/s, 27 ps, 2.9%; branch 2 at q = (1/11, 0, 0), ×4, 13 cm⁻¹, 2.5 km/s, 24 ps, 2.1%; branch 2 at q = (1/11, 0, 1/5), ×8, 15 cm⁻¹, 2.3 km/s, 16 ps, 2.1%; branch 3 at q = (1/11, 1/11, 0), ×4, 27 cm⁻¹, 3.3 km/s, 15 ps, 2.0%; branch 1 at q = (1/11, 0, 1/5), ×8, 11 cm⁻¹, 1.4 km/s, 41 ps, 1.9%; branch 2 at q = (2/11, 1/11, 0), ×8, 16 cm⁻¹, 2.6 km/s, 14 ps, 1.9%; branch 3 at q = (1/11, 0, 1/5), ×8, 19 cm⁻¹, 2.3 km/s, 14 ps, 1.9%; branch 2 at q = (3/11, 1/11, 1/5), ×16, 29 cm⁻¹, 2.7 km/s, 7.1 ps, 1.8%. The modes nearest Γ also stand for the longer waves that the mesh misses, so their shares, and those of the lowest frequencies, depend on the mesh. The four-phonon rates are sampled at random, so the lifetime and share of a mode that is scattered mostly that way can be far off.", "It would be 53% higher without four-phonon scattering, the same with one isotope of each element, and 1% higher by relaxation times. Tunnelling between modes gives 16% of it, or 0.16 W/(m K), which is left out of the shares of the heat above. Our own correction for the longest sound waves, which phono3py's mesh samples poorly, gives 7% of the conductivity. In grains of 100 nm, whose walls scatter every phonon, it is 0.87 W/(m K), or 88% as much. That includes 0.16 W/(m K) of tunnelling, which was calculated again with the walls' scattering added to the modes' widths. Of the heat in those grains, tunnelling aside, half is carried below 31 cm⁻¹ and nine tenths below 64, and the lowest three branches carry 68%. With tunnelling, the conductivity within such a grain is 1.15 W/(m K) along a, 1.15 along b and 0.32 along c. Tunnelling isn't calculated again for the mean values without four-phonon scattering and with one isotope of each element, but is held at 0.16 W/(m K).", "By the fitted force constants, the lowest optical mode at Γ is 46 cm⁻¹, moving the atoms mostly perpendicular to c, with 53% of its kinetic energy on Se, 31% on Cu and 16% on In; and the lowest mode of the waves that double the cell, at the zone-boundary point q = (0, 0, 1), is 20 cm⁻¹, moving the atoms mostly perpendicular to c, with 44% of its kinetic energy on Se, 33% on In and 23% on Cu. Under 40 cm⁻¹ the fit can be off by tens of cm⁻¹, and can hide a weak instability. A mode can be low because its atoms are heavy, so these shares needn't show which atom is held most loosely.", "At 600 K its phonons are strongly damped. Heat then also shifts their frequencies, which is left out, and can change the value by a third or more.", "A separate calculation of its harmonic spectrum, by frozen waves, found no imaginary mode at its own wavevectors.", "The remaining notes are on the crystal's structure and ground state.", "The crystal lies 92 meV per atom above another structure of this formula, a measured one (COD 1563481) in space group I-42d."]}, "run_times": {"this_property": ["Drawing of randomly displaced supercells: 1 s on 4 vCPUs (AMD EPYC).", "r²SCAN+rVV10 single point, 116 runs: from 9 s (32 atoms, 2×2×2 k-mesh) to 26 s (40 atoms, 18 k-points) on 16 vCPUs (AMD EPYC), summing to 27 min.", "r²SCAN+rVV10 single point, 28 runs (24 atoms): from 20 s (9 k-points) to 31 s (12 k-points) on 4 vCPUs (AMD EPYC), summing to 12 min.", "r²SCAN DFPT permittivity and Born charges with their ground state (8 atoms, 75 k-points, further k-points of its own for the field's response): 64 s on 4 vCPUs (AMD EPYC).", "phono3py and FourPhonon, phonon Boltzmann transport with three-phonon scattering and randomly sampled four-phonon processes, after a fit of force constants to given forces (8 atoms, 1,210 three-phonon q-points): 2.5 min on 16 vCPUs (AMD EPYC).", "Together these used 8.6 vCPU-hours."]}}